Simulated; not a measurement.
{"step": "Rh(acac)(CO)2* + O* → Rh(acac)(CO)* + CO2*", "covered_by": "O*, 14 in the cell, or 7.9 a nm²", "abbreviations": {"acac": "acetylacetonate, C5H7O2"}, "face": "Rh(211)", "about": "Part of a network of reactions for the thermal atomic layer deposition of Rh on itself. The slab was cut from the crystal at rev-vdW-DF2's lattice (a = 3.811 Å), and is 8.4 Å thick, with its lowest 50% of atoms held. It has (111) terraces three atoms wide, between (100) steps. In rev-vdW-DF2's tests of this slab with Cl, CO and an adatom, a finer k-mesh than the energies' moved an energy of adsorption by up to 0.02 eV (1.3%), a wider cell (where the site was the same) by 0.006 eV (0.4%), and more held layers by 0.03 eV (1.7%), where the percentages are of those energies' mean size. The clean slab has no moment in rev-vdW-DF2, but r²SCAN+rVV10 has a magnetic state that is 2 meV an atom lower, which isn't used.", "method": "Plane-wave PAW DFT in our DFT code. rev-vdW-DF2 made the structures and vibrations, from starts that learned potentials proposed, and r²SCAN+rVV10, optB88-vdW and RPBE are single points on those structures. optB88-vdW is close kin to rev-vdW-DF2, so their agreement shows little. RPBE has no dispersion, so it binds large fragments too weakly, to the slab and to each other. A star marks what is adsorbed. Energies are electronic, with no zero-point energy unless they say so. PET-MAD ran with D3 dispersion. The slab is Rh120, with its lowest 60 atoms held, in a cell of 1.78 nm² by 27.5 Å, with a dipole correction. Its k-mesh is 2×2 shifted for structures and 2×2 shifted for energies, which are extrapolated from a Gaussian smearing of 0.2 eV. Each energy had a search for lower electronic states. rev-vdW-DF2's also tested for a magnet, and the other methods have spin only where it found one. In a bond or a structure the slab's atoms are marked (s) and the layer's (l), and z is from the slab's highest atom under the layer alone. Atoms count as bonded within 1.22 times the sum of their covalent radii plus 0.1 Å, and hollows of different stacking aren't told apart. Wavenumbers are with the slab held still, so by the reduced mass the stretch of a bond to one of its atoms is too low, by up to about half where that atom is much the lighter. The layer is held still too, so the stretch of a heavy atom's bond to one of its light atoms can be several times too low. The layer's copies are spectators, and whatever the equation names is added to them. Every structure has that same count, which stay whole on the slab but are arranged anew, and its energy is taken against the layer alone, as its own search arranged it, which needn't be the lowest way. What is added can squeeze the spectators into the rest of a small cell, which can cost more than on a wide face at this coverage. Only a metal atom that is added, bare or in a complex, may bond to spectators, and not if one of its ligands is their like. Any other bond to one counts as another species, and so as another step. Whether such a layer would form, or last at a process's temperature, isn't tested here. Each reactant and product is at its lowest found, in a cell of its own with the whole layer. But Rh(acac)(CO)2* was sought by landing the free molecule, so a lower form may lie behind a barrier. A path may pass through such a form, and the values still count from the given one.", "the_layer_alone_in_rev-vdW-DF2": {"copies_by_their_bonds": {"O to 3 Rh": 13, "O to 2 Rh": 1}}, "search": "The learned potential PET-MAD began 36 scans and 80 guesses with the bonds half made, tried tops in 64 further arrangements of the spectators, and refined the lowest. DFT tried 1 of its lowest paths, and a lower one may exist. Moves between sites, of the spectators too, are taken to be faster than the step.", "known_errors": ["Against 15 barriers of small molecules on Ru, Rh, Ir and NiAl, derived from measurements (three are those of functionals that match molecular beams, one of them RPBE), the mean absolute error was 0.41 eV (46% of the mean size) in rev-vdW-DF2, 0.50 (55%) in r²SCAN+rVV10, 0.35 (39%) in optB88-vdW and 0.16 (18%) in RPBE. On average rev-vdW-DF2 put the 7 from the gas 0.56 eV (77%) too low, the 5 splittings on the surface 0.29 eV (31%) too low and the 3 recombinations 0.28 eV (22%) too high. In rev-vdW-DF2, 29 differences between them of over 0.2 eV (0.87 on average) were 58% off, and 86% had the right sign. So rev-vdW-DF2 missed our pass mark (0.2 eV and 25%, with differences under 50% off and 85% right in sign). RPBE met it. Trends between faces are barely tested. No measured case had a halogen, a precursor or a large ligand, or was on Mo or a silicide.", "In all 26 whole reactions that were checked against tabulated enthalpies (of metal halides, carbonyls and RuO₄), all four methods put the way from the gaseous precursor to the film too far uphill, by a mean 1.6 to 1.9 eV a molecule (47% to 57% of the mean size). Their spread doesn't show this error, and how it's shared among the steps is unknown.", "That check is of clean faces. Among spectators only two values were checked, water's binding among O on Ru and CO's barrier to burning among O on Rh (with 0.44 of a layer, against the measured 0.5), and the mean absolute error was 0.18 eV (20% of the mean size) in rev-vdW-DF2, 0.33 (37%) in r²SCAN+rVV10, 0.18 (21%) in optB88-vdW and 0.27 (30%) in RPBE. These are too few for a pass.", "A lower arrangement may exist. A fragment that is no step's reactant has seldom had such a start.", "Of 161 random states and tops on covered faces, a search twice as long from another seed found one lower by over 0.1 eV for 29 (18%), by 1.12 eV at most, and only a higher one for 25. It found one for 1 of the 2 that had none.", "In 14 random cases with no spin in the narrower cells, VASP's r²SCAN+rVV10 gave the saddles' heights over their two ends within 0.008 eV of this program's on average (1.0% of their mean size), and 0.04 eV at worst."], "outcome": "The top is a saddle that was converged on DFT's forces, with a negative curvature along its mode. DFT relaxations from its two sides gave the structures before and after it. Those could stop at 0.05 eV/Å, so either may be a shelf and no true minimum. It's the highest point of a path of several stages, not all of which DFT followed.", "top_above_the_reactants_eV": {"covered": {"rev-vdW-DF2": 2.24, "r²SCAN+rVV10": 2.16, "optB88-vdW": 2.56, "RPBE": 3.3, "range": "1.14 eV, 44% of their mean size (0.40 eV without RPBE)"}}, "rates": {"about": "By transition-state theory, at kT/h over the highest in free energy of the top and the two sides, with no tunnelling, diffusion or count of equivalent paths. Where two fragments meet, a constant is per site, and is to be multiplied by both coverages. The adsorbate's atoms vibrate harmonically on a rigid slab, with imaginary modes and those under 50 cm⁻¹ raised to that, which understates the entropy of what is loosely bound. They leave out the layer's own vibrations and the entropy of its arrangements. The products apart have no energy here, so no rise to them is counted.", "°C": [200, 300, 400], "forward": {"rev-vdW-DF2_zero_point_change_to_the_top_eV": -0.08, "rev-vdW-DF2_prefactor_over_the_top_at_300_°C_per_s": "2.3e+12", "log10_rate_constant_per_s": {"rev-vdW-DF2": [-10.8, -6.7, -3.8], "r²SCAN+rVV10": [-9.9, -6.0, -3.2], "optB88-vdW": [-14.1, -9.5, -6.2], "RPBE": [-22.0, -16.0, -11.7], "range": [12.1, 10.0, 8.5], "range_without_RPBE": [4.2, 3.5, 3.0]}}}, "in_rev-vdW-DF2": {"apart": {"Rh(acac)(CO)2*": "Rh to 1 Rh; C to 1 Rh", "O*": "O to 3 Rh"}, "along_the_path": {"before": {"eV_against_the_top_on_the_structures_mesh": -0.57, "parting_Rh1–C18_Å": 1.88, "forming_C18–O20_Å": 2.6, "bonded": "Rh to 4 Rh; C to 1 Rh (×2); O to 1 Rh; O to 3 Rh"}, "top": {"eV_against_the_top_on_the_structures_mesh": 0.0, "parting_Rh1–C18_Å": 1.95, "forming_C18–O20_Å": 1.79, "bonded": "Rh to 4 Rh; C to 1 Rh (×2); O to 1 Rh; O to 3 Rh"}, "after": {"eV_against_the_top_on_the_structures_mesh": -0.61, "parting_Rh1–C18_Å": 2.06, "forming_C18–O20_Å": 1.3, "bonded": "Rh to 5 Rh; C to 1 Rh (×2); O to 1 Rh; O to 2 Rh"}}, "at_the_top": {"bonds_to_the_slab_Å": {"Rh1–Rh(s)": [2.7, 2.84, 2.96, 2.99], "C8–Rh(s)": [2.25], "C16–Rh(s)": [1.97], "O17–Rh(s)": [2.31], "O20–Rh(s)": [2.02, 2.04, 2.34]}, "own_bonds_Å": {"C2–C6": 1.5, "Rh1–O7": 2.13, "C6–O7": 1.27, "C6–C8": 1.45, "C8–C10": 1.46, "C10–C11": 1.5, "Rh1–O15": 2.17, "C10–O15": 1.25, "Rh1–C16": 1.93, "C16–O17": 1.21, "Rh1–C18": 1.95, "C18–O19": 1.16}, "bader_charge_e": -0.52, "bader_charges_e": {"Rh1": 0.66, "C2": 0.01, "C6": 0.78, "O7": -1.04, "C8": -0.13, "C10": 0.87, "C11": 0.01, "O15": -1.07, "C16": 0.74, "O17": -1.05, "C18": 1.15, "O19": -1.09, "O20": -0.73}, "work_function_eV": {"the_layer_alone": 5.82, "with_it": 5.33}, "wavenumbers_cm-1": "430i 45 58 58 83 93 99 106 123 136 144 150 168 183 199 229 252 269 283 303 368 377 386 397 429 447 481 507 555 564 597 608 658 876 905 951 986 992 1001 1013 1163 1211 1330 1342 1353 1398 1405 1412 1425 1455 1561 1608 1916 2937 2945 2998 3015 3045 3052 3060", "to_the_nearest_spectators_Å": ["C8–O(l) 2.61", "O17–O(l) 2.65", "H14–O(l) 2.66"], "structure_Å": "Rh1 0.00 0.00 1.01; C2 -3.45 0.34 3.31; H3 -3.38 0.51 4.40; H4 -4.26 0.96 2.91; H5 -3.66 -0.72 3.15; C6 -2.13 0.70 2.68; O7 -1.18 -0.14 2.77; C8 -1.95 2.02 2.10; H9 -2.76 2.71 2.37; C10 -0.62 2.61 2.16; C11 -0.45 3.96 2.79; H12 0.58 4.32 2.64; H13 -0.67 3.88 3.87; H14 -1.16 4.68 2.36; O15 0.39 2.00 1.75; C16 -0.60 -1.83 0.89; O17 -0.46 -2.88 1.48; C18 1.67 -0.53 1.87; O19 2.21 -1.16 2.69; O20 2.77 0.53 0.92; Rh(s) 0.00 -1.05 -1.75; Rh(s) 1.84 0.62 -0.87; Rh(s) -2.49 1.33 0.03; Rh(s) -2.12 -1.38 -0.27; Rh(s) -1.64 -3.95 -0.19; Rh(s) 3.79 2.29 -0.21; Rh(s) 4.33 -0.16 -0.21; O(l) -3.99 2.53 0.55; O(l) 1.62 -3.46 -0.06; O(l) -2.11 5.83 0.15"}}, "notes": ["Rh(acac)(CO)2* is bound differently on the clean face (Rh to 5 Rh; C to 1 Rh (×4); O to 1 Rh), so the two faces' values are of unlike states.", "Some of the clean face's values are from a cell of another width.", "The clean face's top is no saddle."], "doubts": ["Some of these results are doubtful; see the notes after them."], "notes_on_the_results": {"doubts": ["Rh(acac)(CO)2*, with the layer, moves an atom of the slab by about 0.8 Å, so it doesn't simply lie on the face as that was cut.", "In rev-vdW-DF2 1 of 4 starts of Rh(acac)(CO)2* on the clean face didn't stay as they were. The lowest of those became Rh(CO)2* + acac*, 0.12 eV above the given state, which may be short-lived.", "Past the top the new bond has formed, but the products are still joined. DFT didn't follow the rest of the way, so the barrier may be too low."]}, "run_times": ["a search for a fragment's layers with the learned potential PET-MAD (160 atoms): 5,590 s on 16 vCPUs (Intel Xeon).", "anneals by molecular dynamics, and relaxations with a learned potential, and not DFT (134 atoms): 45 s on one shared H100.", "relaxations with a learned potential, and not DFT (134 atoms): 1 s on one shared H100.", "rev-vdW-DF2 relaxation of a slab in our DFT code, 5 runs (134 atoms): 206 to 1,100 s each on 16 vCPUs (AMD EPYC, Intel Xeon).", "rev-vdW-DF2 single point on a slab in our DFT code, with a search for lower electronic states, 4 runs (134 to 154 atoms): 84 to 800 s each on 16 vCPUs (AMD EPYC, Intel Xeon).", "a search for a fragment's poses with the learned potential PET-MAD (139 atoms): 3,002 s on 16 vCPUs (Intel Xeon).", "a search for a step's saddles with the learned potential PET-MAD, 2 runs (140 to 154 atoms): 6,121 to 7,786 s each on 16 vCPUs (AMD EPYC).", "a search for a fragment's poses among spectators with the learned potential PET-MAD (153 atoms): 3,006 s on 16 vCPUs (Intel Xeon).", "rev-vdW-DF2 search for a saddle and its ends in our DFT code, with the learned potential PET-MAD choosing the steps (154 atoms): 2,218 s on 16 vCPUs (Intel Xeon).", "r²SCAN+rVV10 single point on a slab in our DFT code, with a search for lower electronic states, 2 runs (134 to 154 atoms): 359 to 945 s each on 16 vCPUs (AMD EPYC, Intel Xeon).", "optB88-vdW single point on a slab in our DFT code, with a search for lower electronic states, 2 runs (134 to 154 atoms): 98 to 148 s each on 16 vCPUs (AMD EPYC).", "RPBE single point on a slab in our DFT code, with a search for lower electronic states, 2 runs (134 to 154 atoms): 69 to 138 s each on 16 vCPUs (AMD EPYC).", "rev-vdW-DF2 force constants of an adsorbate by finite differences in our DFT code, 4 runs (154 atoms): 1,918 to 3,866 s each on 16 vCPUs (AMD EPYC, Intel Xeon)."]}